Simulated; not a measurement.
{"formula": "NbVMo3", "space_group": "Cmcm", "property": "optical response and colour of a metal", "method": {"name": "r²SCAN", "program": "dft", "known_error": "In our tests on 21 metals, its reflectance near 633 nm missed the measured one by 4 percentage points in the median, but by 19 to 28 in copper, TiN and AuAl₂, and in an earlier test by 38 in VN."}, "notes": ["The spectrum is that of independent particles, without local fields or spin–orbit coupling. The free electrons' damping isn't calculated, but taken as 0.1 eV. The transitions between bands are smeared by 0.1 eV, and their lifetimes, which would smooth peaks and dips, are left out.", "A reflectance is a flat surface's at normal incidence, and the colour is that of its mirror reflection in daylight. They and ε are means over polarisations. The film is free-standing and has that mean ε, and the sunlight is AM1.5G. The sphere is far smaller than the wavelength, and a value for a range is a mean over photon energy.", "The lowest plasmon is taken as the first energy at which ε₁ rises through zero with an ε₂ under 2, or under 5 if that zero is sharp. The strongest peak of energy loss can lie far higher. Over 8 eV ε₁ often grazes zero, so the plasmon can be many eV wide, and another zero could have counted. Its energy hasn't been tested against measurement."], "values": {"unscreened_plasma_energy_of_free_electrons_eV": 7.07, "least_unscreened_plasma_energy_over_polarisations_eV": 6.37, "polarisation_of_plasmon_and_onset": "along c", "lowest_plasmon_eV": 11.26, "interband_onset_eV": null, "reflectance_percent": {"450 nm": 60, "550 nm": 61, "633 nm": 62, "650 nm": 62}, "permittivity_at_633_nm": {"ε1": -2.8, "ε2": 30}, "interband_ε2": {"0.5 eV": 72, "0.75 eV": 45, "1 eV": 38, "1.25 eV": 38, "1.5 eV": 34, "2 eV": 29, "3 eV": 20, "5 eV": 17}, "plasmonic_quality_−ε1/ε2_at_633_nm": 0.09, "colour_CIELAB": {"L*": 83, "a*": -1, "b*": 1, "C*": 2}, "sunlight_absorbed_by_an_opaque_piece_percent": 32, "daylight_through_a_10_nm_film_percent": 14, "width_of_hyperbolic_range_eV": 0.0, "absorption_of_a_small_sphere_in_water_um2_per_um3": {"400 to 700 nm": 10, "700 to 1350 nm": 3.6}, "mean_interband_ε2_from_800_to_2500_nm": 42}, "structure": {"cell": {"a": 4.443, "b": 15.691, "c": 4.452}, "sites": [["Nb", "4c", 0, 0.0527, 0.25], ["V", "4c", 0, 0.2493, 0.25], ["Mo", "4c", 0, 0.4466, 0.25], ["Mo", "4c", 0, 0.6537, 0.25], ["Mo", "4c", 0, 0.8472, 0.25]], "relaxed_in": "r²SCAN", "starting_structure": "a calculated one from the Alexandria database"}, "ground_state": {"method": "r²SCAN", "program": "dft", "energy_above_hull_meV_per_atom": 33, "magnetic_order": "none"}, "notes_on_the_results": {"notes": ["The free electrons' plasma energy is 7.07 eV (7.3 along a, 6.4 along b and 7.5 along c). The plasmon is given for light polarised along c, where the crystal conducts best. That polarisation's ε₁ first rises through zero at 3.44 eV, but with an ε₂ of 19 that is too damped to count as a plasmon. The lowest zero that is sharp, or has little loss, is the plasmon at 11.26 eV.", "Up to 8 eV, the mean ε₂ of the transitions between bands has a local peak of 24 at 4.1 eV. For light polarised along c, the ε₂ of the transitions between bands is already over 1 at 0.3 eV, the lowest energy that is looked at, so no onset is given. A clear window, in which it stays under 1 just above the plasmon, is looked for only where the plasmon lies under 5 eV.", "The absorption of a small sphere of it in water has no strong, clear peak between 0.5 and 5 eV, but rises to 24 μm² per μm³ by 5 eV. The sphere's plasmon needs ε₁ near −3.5 and a small ε₂.", "From 3.14 eV to 3.44 eV, ε₁ is negative for one polarisation and positive for another, and that is the widest of several such stretches. But to count as hyperbolic it has to be larger in size than ε₂ in both, and no such range is 0.05 eV wide. Within that stretch it comes nearest at 3.32 eV, where ε is 0.89 + 20i along a, 1.5 + 21i along b and −1.4 + 19i along c."]}, "run_times": {"this_property": ["r²SCAN single point with independent-particle optics (10 atoms, 400 k-points, 100-point k-mesh for the optics, 168 bands, k·p interpolation between the k-points): 1.9 min on 4 vCPUs (AMD EPYC)."]}}